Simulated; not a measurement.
{"formula": "Lu2CuB4O10", "space_group": "P2_1/c", "property": "dielectric response", "method": {"name": "r²SCAN finite displacements for the vibrations and the Born charges, by forces and Berry phases, and HSE06 perturbation theory for the electronic permittivity, at 0 K, in its magnetic order", "program": "dft", "known_error": "In our tests of this method on magnetic insulators in which HSE06 gave a value, most of them with a U, the electronic permittivity was typically 5% from the measured one (12 crystals, whose mean errors reached 10%), and the static one typically 7% (15, many measured at room temperature, whose mean errors reached 21%)."}, "notes": ["Perturbation theory here doesn't take r²SCAN with spin, so the electronic permittivity is HSE06's, on the same structure.", "The indices and the reflectance, at normal incidence, hold well below the gap and above the vibrations, and the polarisability is by Clausius and Mossotti's relation. A single permittivity is a mean over directions, and the single index and the reflectance follow from the mean electronic permittivity. The principal indices are listed lowest first, and the birefringence is their spread.", "Tensors have x along a and y in the plane of a and b, and a Born tensor is that of the atom at its site's listed position, with a row for each direction of the field. An element's sites are numbered in the structure's order.", "The listed frequencies are harmonic, at Γ and transverse, with each degenerate set given once. Stability away from Γ wasn't calculated.", "The remaining notes are on the crystal's structure and ground state.", "r²SCAN can choose the wrong magnetic order, or give one to a crystal that really has none."], "caution": "Some of these results are doubtful; see the notes after them.", "structure": {"cell": {"a": 4.525, "b": 7.176, "c": 9.25, "beta": 89.8}, "sites": [["Lu", "4e", 0.0023, 0.1029, 0.3352], ["Cu", "2a", 0, 0, 0], ["B", "4e", 0.4632, 0.7307, 0.9201], ["B", "4e", 0.4695, 0.0974, 0.8368], ["O", "4e", 0.214, 0.5898, 0.6663], ["O", "4e", 0.2312, 0.6088, 0.9597], ["O", "4e", 0.3215, 0.5897, 0.3612], ["O", "4e", 0.3374, 0.164, 0.6984], ["O", "4e", 0.3537, 0.2214, 0.9519]], "relaxed_in": "r²SCAN", "starting_structure": "a measured one from the Crystallography Open Database"}, "values": {"static_permittivity": 9.98, "electronic_permittivity": 3.48, "ionic_permittivity": 6.5, "refractive_index": 1.87, "principal_refractive_indices": [1.835, 1.874, 1.888], "birefringence": 0.053, "reflectance_below_the_gap": 0.091, "electronic_polarisability_Å3_per_formula_unit": 16.2, "static_permittivity_tensor": [[9.68, 0, -0.26], [0, 11.0, 0], [-0.26, 0, 9.24]], "electronic_permittivity_tensor": [[3.51, 0, 0], [0, 3.37, 0], [0, 0, 3.56]], "born_charges_e": [{"site": "Lu", "mean": 3.74, "tensor": [[3.47, 0.19, 0.04], [-0.07, 3.75, 0.13], [0, 0.28, 4.0]]}, {"site": "Cu", "mean": 1.91, "tensor": [[2.2, -0.01, -0.09], [-0.14, 1.64, -0.14], [0, -0.12, 1.9]]}, {"site": "B1", "mean": 2.71, "tensor": [[2.74, 0.09, 0.06], [0.1, 2.75, -0.04], [-0.17, 0.14, 2.63]]}, {"site": "B2", "mean": 2.43, "tensor": [[2.82, 0.34, -0.18], [-0.09, 2.2, -0.03], [0.21, -0.09, 2.28]]}, {"site": "O1", "mean": -1.89, "tensor": [[-2.43, 0.02, -0.03], [-0.14, -1.64, 0.06], [-0.17, 0.14, -1.61]]}, {"site": "O2", "mean": -2.1, "tensor": [[-2.08, -0.65, 0.27], [-0.77, -2.06, -0.11], [0.37, -0.12, -2.16]]}, {"site": "O3", "mean": -1.91, "tensor": [[-1.76, 0.14, 0], [-0.11, -2.34, -0.22], [-0.06, -0.18, -1.63]]}, {"site": "O4", "mean": -1.99, "tensor": [[-1.91, -0.27, 0.23], [-0.13, -1.69, 0.36], [0.13, 0.37, -2.35]]}, {"site": "O5", "mean": -1.95, "tensor": [[-1.95, 0.04, -0.34], [0.07, -1.79, -0.29], [-0.31, -0.32, -2.11]]}], "infrared_active_frequencies_cm-1": [86, 109, 110, 150, 155, 168, 184, 204, 208, 222, 238, 264, 278, 285, 322, 325, 367, 373, 408, 416, 421, 467, 484, 493, 509, 537, 585, 591, 605, 626, 648, 650, 673, 675, 725, 733, 769, 781, 810, 823, 830, 874, 876, 962, 965, 995, 1015, 1027, 1067, 1087, 1122], "permittivity_that_each_adds": [0.12, 0.2, 0.13, 0.1, 0.14, 0.38, 0.12, 0.59, 0.45, 0.58, 0.34, 0.11, 0.02, 0.58, 0.01, 0.37, 0.01, 0.07, 0.01, 0.03, 0.02, 0.01, 0.0, 0.0, 0.07, 0.0, 0.0, 0.08, 0.07, 0.01, 0.09, 0.0, 0.01, 0.01, 0.18, 0.35, 0.05, 0.01, 0.01, 0.02, 0.51, 0.02, 0.01, 0.08, 0.03, 0.01, 0.02, 0.06, 0.0, 0.01, 0.33], "other_optical_frequencies_cm-1": [95, 105, 116, 151, 155, 172, 200, 204, 244, 249, 297, 313, 334, 355, 362, 400, 407, 424, 426, 468, 474, 475, 507, 509, 577, 581, 614, 632, 654, 684, 705, 724, 727, 746, 776, 787, 814, 827, 902, 938, 952, 996, 1014, 1034, 1044, 1049, 1101, 1112], "highest_polar_longitudinal_frequency_cm-1": 1303}, "ground_state": {"method": "r²SCAN", "program": "dft", "energy_above_hull_meV_per_atom": 0, "magnetic_order": "ferromagnetic", "kind_of_order_is_decided_in_this_method": false}, "notes_on_the_results": {"notes": ["Of the 6.50 that the ions add to the mean permittivity, 0.59 comes from the vibration at 204 cm⁻¹ (kinetic energy 45% Cu, 31% O and 18% Lu), 0.58 from that at 285 cm⁻¹ (56% O and 30% Cu) and 0.58 from that at 222 cm⁻¹ (43% O, 37% Cu and 13% Lu). The lowest vibration that adds 0.1 or more is at 86 cm⁻¹ (82% Lu and 11% Cu), and adds 0.12. The polar vibrations' mean frequency, weighted by what each adds and taken over inverse squares, is 222 cm⁻¹.", "The lowest optical vibration's kinetic energy is 82% Lu and 11% Cu, and the highest one's 77% B and 22% O.", "Where the gap without exact exchange is narrow or closed, as it is here, HSE06's electronic permittivity can be far off.", "The structure's symmetry forbids piezoelectricity.", "For comparison, the crystal was relaxed again and calculated wholly in PBEsol, with a U of 7 eV on Cu. Its volume there is 0.5% smaller. Its gap on the k-mesh is then 1.84 eV. That gives a mean electronic permittivity of 4.02 and a static one of 10.5, with the lowest vibration at 85 cm⁻¹. That relaxation, and any run in PBEsol with phonons or Berry phases, count in this record's times, but not in its values.", "The remaining notes are on the crystal's structure and ground state.", "The magnetic order is undecided, since the lowest states are too close to rank with confidence.", "Without a U, the gap in r²SCAN of a compound with moments on an open d shell can be several times too narrow."]}, "run_times": {"this_property": ["r²SCAN finite-difference Γ-point phonons with their ground state (34 atoms, 90 k-points, spin-polarised): 38 min on 16 vCPUs (Intel Xeon).", "r²SCAN single point with Berry-phase polarisation, 52 runs (34 atoms, 192 k-points, spin-polarised): 51 s to 4.6 min each on 16 vCPUs, summing to 1.9 h.", "HSE06 single point (34 atoms, 36 k-points, spin-polarised): 3.1 min on 16 vCPUs (Intel Xeon).", "HSE06 DFPT permittivity and Born charges with their ground state (34 atoms, 36 k-points, further k-points of its own for the field's response, spin-polarised): 19 min on 32 vCPUs (Intel Xeon).", "PBEsol+U single point, 2 runs (34 atoms, 36 k-points, spin-polarised): 38 to 49 s each on 4 vCPUs (Intel Xeon).", "PBEsol+U single point (34 atoms, 120 k-points, spin-polarised): 41 s on 16 vCPUs (Intel Xeon).", "PBEsol+U search for the lowest filling of the orbitals (34 atoms, 8 k-points, spin-polarised, light settings): 36 s on 4 vCPUs (Intel Xeon).", "PBEsol+U relaxation (34 atoms, 36 k-points, spin-polarised, 6 steps): 12 s on 16 vCPUs (AMD EPYC).", "PBEsol+U single point with band energies, 2 runs (34 atoms, 120 k-points, spin-polarised): 25 s (bands at 48 k-points) and 30 s (bands at 91 k-points) on 16 vCPUs (AMD EPYC).", "PBEsol+U DFPT Γ-point phonons, permittivity and Born charges with their ground state (34 atoms, 48 k-points, further k-points of its own for the field's response, spin-polarised): 6.8 min on 16 vCPUs (Intel Xeon).", "Together these used 54 vCPU-hours."]}}